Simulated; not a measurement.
{"material": "amorphous SiO₂/largely crystalline HfO₂ with an oxide layer of 75% Ti and 25% Ta", "family": "dipole layers between amorphous silica and largely crystalline hafnia", "design": {"dopant": "Ti", "codopant": "Ta", "share": 25}, "added_cations_1e14_per_cm2": {"Ta": 1.81, "Ti": 5.44}, "method": "Learned potentials made this structure. NEP89 quenched the two films, and PET-MAD relaxed them, and then, with every mass set to 25 u, melted the middle of the stack at 5000 K, held it at 3200 K for 4.5 ps, cooled it to 1400 K in 9 ps and then to 100 K, and relaxed it. r²SCAN at 500 eV (PAW, Γ point, dipole correction) then relaxed it for up to 12 steps, towards 0.12 eV/Å. Atoms tagged 0 stayed where the potentials put them, and those tagged 2 moved as one body. The undoped stacks' and crystalline oxides' values were calculated beforehand in the DFT code, with the same PAW files. A threshold shift is the vacuum step of a blank, which is the same stack with a layer of HfO₂, less this stack's.", "check_against_measurements": "This method missed its check: for six elements, differences between mean shifts were 0.32 V off, where 0.25 was allowed and predicting no change gives 0.44. That supports a large change's direction, and not its size. The other quantities are unchecked. Measured with Ti alone, in other stacks: about +0.25 V for 1 nm of its oxide (Maeng et al., Applied Physics Letters 96, 082905, 2010).", "limits": "There is no silicon channel, gate metal or fixed charge, and the layer was put at the interface by hand. The potentials have no explicit long-range electrostatics. PET-MAD's energies favour large dipoles more than r²SCAN's do, so it probably exaggerates differences between layers. The slab's free faces can set its gap. The melt's height is fixed by an assumed volume for each oxide, which the added thickness mostly repeats.", "note": "This is one small glass. Its step scatters from glass to glass by 0.6 to 1.2 V, depending on the layer, so only the mean of many is a prediction. A state's shares are as the DFT code divides it among the atoms, and another division would give other shares.", "zero_of_the_shifts": "The blank only adds HfO₂ to HfO₂, which should shift nothing, yet its vacuum step lies 0.26 ± 0.05 V from that of the stack with no layer, for an unknown cause. So the zero of these shifts is unsure by about that much, and those from the blank were mostly more negative than the measured ones.", "threshold_shift_of_all_cells_V": {"mean": -0.002, "standard_error": 0.066, "cells": 128, "mean_from_the_stack_with_no_layer": 0.263}, "r2SCAN": {"vacuum_step_hafnia_less_silica_eV": -0.74, "slab_gap_eV": 2.75, "highest_filled_state_shares": {"Si": 0.0, "O": 0.96, "Hf": 0.04, "Ti": 0.0, "Ta": 0.0}, "lowest_empty_state_shares": {"Si": 0.01, "O": 0.2, "Hf": 0.02, "Ti": 0.75, "Ta": 0.03}, "threshold_shift_V": -0.501, "largest_force_left_eV_per_angstrom": 0.087, "dopants": {"Ta": {"effective_coordination_number": 5.32, "oxygen_bond_angstrom": 1.958, "share_of_its_oxygens_on_Si": 0.3, "share_of_its_oxygens_on_Hf": 0.5}, "Ti": {"effective_coordination_number": 4.3, "oxygen_bond_angstrom": 1.864, "share_of_its_oxygens_on_Si": 0.43, "share_of_its_oxygens_on_Hf": 0.39}}, "Si_O_Si_bridges": 37, "oxygens_on_one_Si": 22, "O_O_bonds": 0}, "structure_from_the_learned_potentials": {"cell_angstrom": [10.5, 10.5, 29.0], "elements": "Si Si O O O O Si Si O Si Si Si O O Si O O O O O Si Si Si O Si Si O O Si Si O Si O O O O O Si Si O O O O O O O O O O O Si O Si O O O Si O O O Si O O O O O O O O Si Si O O O O O Hf Hf Hf O O O Hf O O O O O Hf O Hf O Hf O O O O Hf O O Hf O Hf Hf Hf O O Hf Hf O Hf O O O O O Hf O O O O O Hf Hf Hf O Hf O Hf O O O O O O Hf O O O O O Hf O Hf Ti O O Ti O O Ta Ti O O O Ti Ti Ti O Ta O O O O O O O O O", "tags": "1110111010001000001010101001111100010000111001100100101001011110011001011121111112121222212121211222122211121122221211122121211222111122222211211111111111111111111111111", "positions_angstrom": [[8.958, 8.772, 17.142], [8.07, 1.112, 9.164], [1.808, 5.704, 9.51], [2.651, 1.291, 7.2], [0.196, 8.249, 12.29], [5.198, 6.023, 12.699], [5.325, 9.908, 13.366], [8.625, 1.405, 6.09], [8.475, 9.665, 11.978], [2.862, 2.906, 7.13], [1.826, 6.92, 8.483], [10.411, 3.842, 6.041], [5.563, 3.4, 13.538], [6.499, 3.457, 7.364], [7.624, 4.631, 7.408], [4.256, 3.054, 6.209], [7.015, 5.874, 6.584], [8.949, 10.359, 5.668], [5.828, 9.193, 12.0], [7.37, 8.236, 5.542], [9.173, 0.583, 11.843], [3.783, 0.12, 7.237], [2.519, 4.306, 9.894], [3.461, 9.398, 6.206], [7.327, 8.586, 11.734], [7.291, 8.768, 8.748], [8.755, 1.414, 7.734], [4.566, 3.121, 18.449], [0.146, 3.859, 11.563], [7.777, 3.885, 10.219], [3.721, 8.099, 19.226], [6.189, 4.742, 12.851], [2.096, 7.242, 5.337], [6.136, 8.044, 7.858], [7.091, 1.838, 5.604], [0.264, 1.274, 15.125], [9.135, 4.276, 6.953], [0.604, 6.722, 5.824], [6.324, 7.329, 6.395], [3.176, 3.6, 8.589], [8.237, 1.635, 12.635], [0.22, 0.539, 12.536], [7.274, 2.409, 9.732], [7.843, 4.937, 8.972], [9.776, 2.42, 5.459], [7.404, 8.051, 10.202], [1.694, 8.339, 9.259], [1.421, 3.504, 6.624], [3.222, 7.095, 7.66], [9.281, 3.689, 10.758], [3.409, 7.758, 6.182], [8.639, 8.682, 7.789], [6.085, 2.584, 18.616], [4.869, 7.239, 5.673], [4.02, 7.765, 10.341], [10.0, 7.893, 5.559], [8.78, 8.806, 6.141], [2.65, 9.83, 11.192], [7.026, 10.352, 8.996], [7.606, 7.499, 12.884], [0.762, 1.738, 13.644], [6.806, 4.409, 11.39], [1.392, 3.39, 10.622], [5.224, 0.85, 7.013], [3.758, 9.966, 8.698], [0.109, 3.057, 12.968], [3.605, 4.808, 10.985], [0.204, 5.249, 5.204], [0.657, 6.54, 7.442], [3.074, 9.033, 9.845], [5.748, 2.313, 6.492], [9.272, 0.84, 10.243], [6.38, 9.555, 20.113], [6.703, 2.318, 20.111], [7.989, 2.511, 23.791], [2.537, 8.84, 16.927], [0.845, 4.432, 19.294], [2.918, 2.002, 17.605], [1.905, 7.629, 18.686], [5.525, 1.502, 15.609], [2.677, 5.707, 19.008], [2.739, 6.015, 23.784], [9.143, 7.548, 20.151], [10.431, 2.514, 23.734], [0.985, 1.103, 17.607], [7.991, 6.009, 23.786], [2.732, 9.514, 23.788], [10.384, 7.766, 21.777], [9.136, 7.762, 23.363], [9.676, 4.363, 18.304], [6.549, 9.51, 22.263], [5.249, 9.217, 17.047], [9.136, 0.76, 23.366], [3.363, 0.63, 18.96], [7.662, 4.257, 21.974], [8.408, 5.844, 16.259], [9.157, 9.638, 20.098], [3.883, 0.762, 23.364], [5.135, 0.761, 21.779], [7.664, 0.758, 21.978], [9.706, 2.144, 16.739], [5.135, 7.76, 21.777], [3.883, 7.763, 23.361], [3.885, 4.263, 23.365], [7.725, 0.486, 19.63], [6.142, 0.974, 18.16], [9.274, 1.528, 18.766], [1.299, 6.015, 22.258], [3.887, 5.003, 17.544], [1.542, 9.46, 14.403], [6.549, 6.009, 22.262], [7.663, 7.762, 21.976], [5.135, 4.261, 21.78], [10.386, 0.762, 21.778], [8.047, 9.977, 17.776], [10.432, 6.014, 23.731], [7.69, 5.336, 18.142], [3.572, 6.497, 16.259], [1.132, 2.488, 20.09], [2.413, 7.766, 21.969], [2.414, 0.765, 21.972], [1.242, 9.288, 19.884], [6.548, 2.508, 22.264], [6.789, 1.834, 13.969], [1.296, 9.515, 22.258], [10.158, 3.762, 15.782], [0.408, 0.62, 19.589], [10.427, 9.515, 23.733], [1.3, 2.514, 22.26], [2.738, 2.514, 23.789], [4.268, 9.036, 14.226], [7.204, 3.401, 17.807], [1.928, 3.719, 17.757], [8.08, 1.513, 15.719], [5.174, 9.51, 23.731], [9.136, 4.259, 23.361], [5.18, 2.51, 23.737], [5.182, 6.014, 23.737], [7.984, 9.511, 23.796], [2.414, 4.264, 21.974], [0.46, 6.419, 19.932], [4.691, 9.702, 18.989], [10.386, 4.26, 21.775], [6.719, 10.464, 16.294], [4.344, 8.031, 15.825], [6.711, 10.169, 14.241], [5.946, 7.229, 15.288], [1.545, 9.278, 12.578], [10.446, 9.3, 16.934], [8.092, 8.605, 15.786], [7.671, 6.858, 14.673], [3.86, 2.071, 14.728], [9.743, 6.823, 14.452], [2.362, 1.905, 13.608], [1.342, 5.599, 14.576], [3.811, 6.511, 11.643], [1.482, 10.058, 16.094], [0.703, 6.607, 13.156], [4.947, 0.978, 13.164], [10.46, 5.609, 15.873], [3.676, 3.386, 15.947], [2.992, 0.864, 15.93], [7.373, 5.11, 13.91], [7.781, 6.094, 20.032], [8.876, 7.518, 18.15], [0.279, 5.427, 11.921], [2.466, 7.305, 12.64], [0.826, 6.499, 17.222], [5.726, 5.618, 17.924]]}, "structure_after_r2SCAN": {"cell_angstrom": [10.5, 10.5, 29.0], "elements": "Si Si O O O O Si Si O Si Si Si O O Si O O O O O Si Si Si O Si Si O O Si Si O Si O O O O O Si Si O O O O O O O O O O O Si O Si O O O Si O O O Si O O O O O O O O Si Si O O O O O Hf Hf Hf O O O Hf O O O O O Hf O Hf O Hf O O O O Hf O O Hf O Hf Hf Hf O O Hf Hf O Hf O O O O O Hf O O O O O Hf Hf Hf O Hf O Hf O O O O O O Hf O O O O O Hf O Hf Ti O O Ti O O Ta Ti O O O Ti Ti Ti O Ta O O O O O O O O O", "tags": "1110111010001000001010101001111100010000111001100100101001011110011001011121111112121222212121211222122211121122221211122121211222111122222211211111111111111111111111111", "positions_angstrom": [[9.255, 8.904, 16.998], [8.096, 1.097, 9.164], [1.831, 5.701, 9.506], [2.651, 1.291, 7.2], [0.288, 8.146, 12.406], [5.316, 6.051, 12.698], [5.511, 9.936, 13.291], [8.625, 1.405, 6.09], [8.647, 9.614, 11.915], [2.862, 2.906, 7.13], [1.826, 6.92, 8.483], [10.411, 3.842, 6.041], [5.64, 3.418, 13.488], [6.499, 3.457, 7.364], [7.624, 4.631, 7.408], [4.256, 3.054, 6.209], [7.015, 5.874, 6.584], [8.949, 10.359, 5.668], [5.995, 9.149, 11.962], [7.37, 8.236, 5.542], [9.319, 0.54, 11.754], [3.783, 0.12, 7.237], [2.566, 4.318, 9.901], [3.461, 9.398, 6.206], [7.489, 8.54, 11.696], [7.291, 8.768, 8.748], [8.755, 1.414, 7.734], [4.873, 3.219, 18.283], [0.213, 3.856, 11.556], [7.851, 3.883, 10.215], [4.067, 8.225, 19.125], [6.3, 4.777, 12.863], [2.096, 7.242, 5.337], [6.136, 8.044, 7.858], [7.091, 1.838, 5.604], [0.498, 1.191, 14.985], [9.135, 4.276, 6.953], [0.604, 6.722, 5.824], [6.324, 7.329, 6.395], [3.176, 3.6, 8.589], [8.39, 1.617, 12.507], [0.372, 0.501, 12.424], [7.333, 2.403, 9.753], [7.843, 4.937, 8.972], [9.776, 2.42, 5.459], [7.498, 8.014, 10.162], [1.708, 8.331, 9.271], [1.421, 3.504, 6.624], [3.222, 7.095, 7.66], [9.371, 3.712, 10.708], [3.409, 7.758, 6.182], [8.639, 8.682, 7.789], [6.391, 2.709, 18.482], [4.869, 7.239, 5.673], [4.08, 7.751, 10.294], [10.0, 7.893, 5.559], [8.78, 8.806, 6.141], [2.73, 9.803, 11.18], [7.026, 10.352, 8.996], [7.821, 7.434, 12.81], [0.951, 1.705, 13.508], [6.925, 4.418, 11.414], [1.463, 3.385, 10.63], [5.224, 0.85, 7.013], [3.758, 9.966, 8.698], [0.181, 2.998, 12.926], [3.681, 4.818, 10.962], [0.204, 5.249, 5.204], [0.657, 6.54, 7.442], [3.112, 9.007, 9.832], [5.748, 2.313, 6.492], [9.359, 0.794, 10.155], [6.795, 9.699, 19.965], [7.032, 2.477, 19.974], [8.39, 2.69, 23.657], [2.879, 8.916, 16.812], [1.185, 4.62, 19.201], [3.197, 2.107, 17.449], [2.242, 7.778, 18.594], [5.717, 1.536, 15.487], [2.984, 5.833, 18.926], [3.14, 6.194, 23.65], [9.484, 7.733, 20.037], [10.831, 2.692, 23.6], [1.302, 1.154, 17.476], [8.392, 6.188, 23.652], [3.133, 9.693, 23.654], [10.785, 7.945, 21.643], [9.536, 7.941, 23.229], [10.045, 4.818, 18.142], [6.949, 9.689, 22.129], [5.56, 9.301, 16.993], [9.537, 0.938, 23.232], [3.721, 0.745, 18.783], [8.062, 4.436, 21.84], [8.572, 5.897, 16.244], [9.54, 9.831, 19.937], [4.283, 0.94, 23.23], [5.535, 0.939, 21.645], [8.065, 0.937, 21.843], [9.929, 1.994, 16.56], [5.536, 7.938, 21.643], [4.283, 7.942, 23.226], [4.286, 4.441, 23.231], [8.084, 0.67, 19.488], [6.488, 1.104, 18.036], [9.631, 1.744, 18.662], [1.7, 6.194, 22.123], [4.148, 5.094, 17.446], [1.801, 9.472, 14.318], [6.95, 6.188, 22.128], [8.063, 7.941, 21.841], [5.535, 4.44, 21.646], [10.787, 0.94, 21.644], [8.462, 10.229, 17.564], [10.832, 6.193, 23.597], [7.904, 5.489, 18.119], [3.848, 6.553, 16.138], [1.497, 2.646, 19.957], [2.813, 7.945, 21.835], [2.815, 0.944, 21.838], [1.614, 9.456, 19.763], [6.949, 2.686, 22.13], [6.971, 1.879, 13.847], [1.697, 9.694, 22.124], [10.329, 3.693, 15.849], [0.756, 0.779, 19.482], [10.827, 9.694, 23.599], [1.7, 2.693, 22.126], [3.138, 2.693, 23.655], [4.47, 9.084, 14.185], [7.517, 3.551, 17.707], [2.233, 3.857, 17.658], [8.263, 1.58, 15.503], [5.574, 9.689, 23.597], [9.537, 4.438, 23.227], [5.58, 2.689, 23.603], [5.582, 6.193, 23.603], [8.385, 9.69, 23.662], [2.814, 4.443, 21.84], [0.806, 6.617, 19.814], [5.046, 9.823, 18.918], [10.786, 4.439, 21.641], [6.97, 10.531, 16.165], [4.579, 8.125, 15.788], [6.913, 10.214, 14.127], [6.205, 7.342, 15.237], [1.621, 9.208, 12.543], [10.766, 9.355, 16.789], [8.351, 8.685, 15.676], [7.893, 6.878, 14.632], [4.076, 2.17, 14.557], [9.962, 6.783, 14.545], [2.534, 1.961, 13.47], [1.471, 5.46, 14.66], [3.928, 6.511, 11.622], [1.796, 10.127, 15.987], [0.897, 6.495, 13.268], [5.13, 0.995, 13.041], [10.622, 5.582, 16.053], [3.916, 3.457, 15.809], [3.232, 0.952, 15.78], [7.483, 5.103, 13.934], [8.092, 6.286, 19.981], [9.107, 7.698, 18.056], [0.37, 5.398, 11.978], [2.599, 7.244, 12.647], [1.157, 6.677, 17.118], [5.96, 5.751, 17.897]]}, "run_times": ["melt and quench of 2 cells with the learned potential PET-MAD, 64 runs (169 atoms): 2,321 to 8,262 s each on 4 vCPUs (AMD EPYC, Intel Xeon).", "r²SCAN relaxation, 128 runs (169 atoms): 108 to 1,834 s each on 16 vCPUs (AMD EPYC, Intel Xeon).", "HSE06 single point, 4 runs (169 atoms): 456 to 996 s each on 16 vCPUs (AMD EPYC, Intel Xeon)."]}